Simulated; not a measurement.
{"formula": "K2AgCeCl8", "space_group": "P-1", "property": "magnetic ground state among collinear orders", "method": {"name": "r²SCAN+rVV10", "program": "dft", "known_error": "On insulators without a U in our tests, it told rightly whether a magnet has a net moment or is an antiferromagnet in 124 of 135, missed measured ordered moments by 0.4 μB on average, and gave an order to 9 of 22 that really have none. Its competing phases and elements may have used any of our builds. Put on one zero, their energies agreed within 0.13 meV per atom in nine of ten, but about one magnetic run in fifty ended in another state."}, "notes": ["The moments are spins alone, and a site's is that within a sphere whose radius is about 0.4 of its atom's shortest bond.", "A label such as Cl1 counts that element's sites, in the structure's order.", "Without a U, the gap in r²SCAN+rVV10 of a compound with moments on an open d shell can be several times too narrow."], "caution": "Some of these results are doubtful; see the notes after them.", "values": {"magnetic_order": "antiferromagnetic", "kind_of_order_is_decided_in_this_method": false, "net_moment_μB_per_formula_unit": 0.0, "site_moments_μB": {"Ag": [0.38, -0.38], "Cl1": [0.1, -0.1], "Cl3": [0.13, -0.13]}, "list_of_orders": [{"order": "the ground state's order (spins opposed in all of the Ag–Ag pairs at 6.76 Å, none at 7.27 Å and all at 7.98 Å)", "energy_meV_per_magnetic_atom": -0.3}, {"order": "spins opposed in none of the Ag–Ag pairs at 6.76 Å, none at 7.27 Å and all at 7.98 Å", "energy_meV_per_magnetic_atom": -0.2}, {"order": "spins opposed in all of the Ag–Ag pairs at 6.76 Å, none at 7.27 Å and none at 7.98 Å", "energy_meV_per_magnetic_atom": -0.1}, {"order": "spins opposed in none of the Ag–Ag pairs at 6.76 Å, all at 7.27 Å and all at 7.98 Å", "energy_meV_per_magnetic_atom": 0.0}, {"order": "parallel spins", "energy_meV_per_magnetic_atom": 0}]}, "structure": {"cell": {"a": 6.76, "b": 7.275, "c": 7.981, "alpha": 77.32, "beta": 76.94, "gamma": 71.9}, "sites": [["K", "2i", 0.4224, 0.3591, 0.2802], ["Ag", "1a", 0, 0, 0], ["Ce", "1b", 0, 0, 0.5], ["Cl", "2i", 0.2466, 0.037, 0.1846], ["Cl", "2i", 0.1914, 0.6286, 0.5592], ["Cl", "2i", 0.1869, 0.6612, 0.0128], ["Cl", "2i", 0.2659, 0.0857, 0.642]], "relaxed_in": "r²SCAN+rVV10", "starting_structure": "a calculated one from the Alexandria database"}, "ground_state": {"method": "r²SCAN+rVV10", "program": "dft", "energy_above_hull_meV_per_atom": 61}, "notes_on_the_results": {"notes": ["By their coarse meshes of k-points, the list's energies can be several meV off.", "The lowest orders that were compared lie within 1 meV per magnetic atom of each other, so in this method the crystal would order only below about 10 K, if at all, unless other pairs of spins couple more strongly.", "The crystal's relaxation moved far from the starting structure.", "The magnetic order is undecided, since the lowest states are too close to rank with confidence. One of them has a net moment of 1.0 μB per formula unit, and the values are for another. Spins are opposed in all of the Ag–Ag pairs at 6.76 Å and in none at 7.27 Å. The spins form alternating (101) layers, 5.4 Å apart. With its spins parallel, the net moment is 1.00 μB per formula unit, which counts the spin outside the spheres too.", "This is the lowest state found from 13 collinear starts. The list's distances and energies, per Ag, are from rougher runs with fewer k-points, on the structure relaxed from parallel spins. With the full k-points, and relaxed only where that promised a gain, this state lies 0.3 meV per Ag below parallel spins. Relaxing this order promised next to no gain, so its structure is the one to which the parallel start relaxed. The gap depends on the order: in r²SCAN+rVV10 and on the same k-points, another state, with a net moment of 1.0 μB per formula unit, has a gap that is 0.09 eV narrower. The list leaves out further states, from +0.1 up."]}}